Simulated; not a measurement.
{"formula": "In2Ge2O7", "space_group": "C2/m", "property": "phonon-limited carrier mobility", "of": {"carriers": "electrons"}, "method": {"name": "An attempt at the iterated Boltzmann equation with all phonons and electron–phonon matrix elements in PBEsol at the structure given, dipoles and quadrupoles included, on bands that our own script fitted to HSE06's, without spin–orbit coupling", "program": "ABINIT 10.8.3, and our DFT code for HSE06's bands", "known_error": "In our tests it found imaginary phonons in several crystals that exist at 300 K, among them halides of silver and thallium, and cubic perovskites."}, "notes": ["The remaining notes are on the crystal's structure and ground state.", "The gap in r²SCAN is typically 20 to 30% too narrow, by our tests."], "structure": {"cell": {"a": 6.7, "b": 8.825, "c": 4.944, "beta": 102.47}, "sites": [["In", "4g", 0, 0.3072, 0], ["Ge", "4i", 0.2338, 0, 0.407], ["O", "2c", 0, 0, 0.5], ["O", "4i", 0.4087, 0, 0.7269], ["O", "8j", 0.2399, 0.1654, 0.2116]], "relaxed_in": "r²SCAN", "starting_structure": "a measured one from the Crystallography Open Database"}, "values": {"drift_mobility_300K_cm2_per_V_s": null}, "ground_state": {"method": "r²SCAN", "program": "our DFT code", "energy_above_hull_meV_per_atom": 0, "magnetic_order": "none"}, "notes_on_the_results": {"notes": ["No value is given, since the crystal has imaginary phonons in PBEsol at this structure, which wasn't relaxed in PBEsol. The crystal may distort, or be held by its atoms' own motion, or PBEsol may be wrong at this structure.", "The run's numbers follow all the same, and may be far off. Its mobility at 300 K came out at 47 cm²/(V s) as a mean over directions, with principal values of 33, 48 and 62. The imaginary phonons, which reach about 7.4i meV, are left out of the scattering. Real phonons near zero energy scatter too strongly, since nothing here stiffens them as the atoms' own motion would at 300 K.", "The electrons lie in one valley at Γ.", "Averaged over the electrons at 300 K, their conductivity mass is 0.29 mₑ as a mean over directions and their density-of-states mass 0.28 mₑ. The mobility and that conductivity mass imply that they lose their momentum every 7.7 fs.", "With PBEsol's gap widened by 1.82 eV to HSE06's, the electronic permittivity is 3.5 as a mean over directions. The highest phonon has 129 meV.", "With a third as many wavevectors for the carriers, the mobility is 8% higher."]}, "run_times": {"this_property": ["ABINIT, PBEsol search for band valleys with its ground state (11 atoms): 15 min on 32 vCPUs (AMD EPYC).", "ABINIT, PBEsol DFPT electron–phonon coupling with its ground state and iterative Boltzmann mobilities, completed despite an imaginary phonon (11 atoms, 36-point q-mesh, k-meshes up to 44×44×48 near the band edge): 3.6 h on 60 vCPUs (Intel Xeon)."]}}